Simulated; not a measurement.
{"formula": "La2GaSbO7", "space_group": "Imma", "property": "electronic permittivity and Born charges", "method": {"name": "HSE06 perturbation theory, with the ions held, on the structure from r²SCAN", "program": "dft", "known_error": "In our tests of HSE06 on 19 crystals without moments, the electronic permittivity was typically 2% from the measured one, and at worst 35% too low."}, "notes": ["The indices and the reflectance, at normal incidence, hold well below the gap and above the vibrations, and the polarisability is by Clausius and Mossotti's relation. A single permittivity is a mean over directions, and the single index and the reflectance follow from the mean electronic permittivity. The principal indices are listed lowest first, and the birefringence is their spread.", "Tensors have x along a and y in the plane of a and b, and a Born tensor is that of the atom at its site's listed position, with a row for each direction of the field. An element's sites are numbered in the structure's order.", "The structure's stability wasn't tested in HSE06.", "The values leave out spin–orbit coupling.", "The remaining notes are on the crystal's structure and ground state.", "The gap in r²SCAN is typically 20 to 30% too narrow, by our tests."], "structure": {"cell": {"a": 7.402, "b": 7.509, "c": 10.539}, "sites": [["La", "4a", 0, 0, 0], ["La", "4c", 0.25, 0.25, 0.25], ["Ga", "4d", 0.25, 0.25, 0.75], ["Sb", "4b", 0, 0, 0.5], ["O", "4e", 0, 0.25, 0.1258], ["O", "4e", 0, 0.25, 0.4267], ["O", "4e", 0, 0.25, 0.8265], ["O", "16j", 0.1969, 0.045, 0.6244]], "relaxed_in": "r²SCAN", "starting_structure": "a guess, made by putting other elements into another crystal's structure, and relaxing or resizing it with learned potentials"}, "values": {"electronic_permittivity": 4.04, "refractive_index": 2.01, "principal_refractive_indices": [1.996, 2.005, 2.028], "birefringence": 0.032, "reflectance_below_the_gap": 0.113, "electronic_polarisability_Å3_per_formula_unit": 17.6, "electronic_permittivity_tensor": [[4.11, 0, 0], [0, 3.98, 0], [0, 0, 4.02]], "born_charges_e": [{"site": "La1", "mean": 4.07, "tensor": [[3.98, 0, 0], [0, 4.31, 0.26], [0, 0.3, 3.92]]}, {"site": "La2", "mean": 4.13, "tensor": [[4.36, 0, 0.34], [0, 3.76, 0], [0.34, 0, 4.26]]}, {"site": "Ga", "mean": 3.58, "tensor": [[3.38, 0, -0.01], [0, 3.7, 0], [-0.31, 0, 3.67]]}, {"site": "Sb", "mean": 4.85, "tensor": [[4.98, 0, 0], [0, 4.87, -0.66], [0, -0.25, 4.7]]}, {"site": "O1", "mean": -2.81, "tensor": [[-2.94, 0, 0], [0, -2.69, 0], [0, 0, -2.8]]}, {"site": "O2", "mean": -2.37, "tensor": [[-1.86, 0, 0], [0, -3.12, 0], [0, 0, -2.13]]}, {"site": "O3", "mean": -2.34, "tensor": [[-2.54, 0, 0], [0, -2.18, 0], [0, 0, -2.29]]}, {"site": "O4", "mean": -2.28, "tensor": [[-2.34, -0.02, -0.3], [-0.09, -2.16, -0.16], [-0.3, -0.18, -2.33]]}]}, "ground_state": {"method": "r²SCAN", "program": "dft", "energy_above_hull_meV_per_atom": 22, "magnetic_order": "none"}, "run_times": {"this_property": ["HSE06 single point (22 atoms, 16 k-points): 32 s on 16 vCPUs (Intel Xeon).", "HSE06 DFPT permittivity and Born charges with their ground state (22 atoms, 16 k-points, further k-points of its own for the field's response): 2.2 min on 16 vCPUs (Intel Xeon).", "Together these used 44 vCPU-minutes."]}}